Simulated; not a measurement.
{"formula": "Sr2Cu5Zn4", "space_group": "Fmmm", "property": "orbital make-up of the electronic states", "method": {"name": "r²SCAN, with Löwdin's projections of the states", "program": "our DFT code", "known_error": "In our tests on 61 crystals, our DFT code and VASP agreed within 0.05 eV on a centre and 1 point on a share nine times in ten, but another choice of orbitals often changes a share by 10 to 60% of itself, and typically moves a centre by 0.1 eV, or by 0.3 for an early metal's d and 0.7 for a metal's p."}, "notes": ["Our DFT code projects the states on free atoms' orbitals, made orthogonal by Löwdin's method, and our own script averages over energy, so counts and shares are approximate.", "A shell's centre is the mean energy of the middle 80% of its filled states, over all its element's atoms, and its marks are the means around their 10% and 90% points. Its count includes its share of the bonds, so a formally empty shell has one too.", "In our tests against measurement (in arXiv:1505.05245 and arXiv:2007.11150), r²SCAN put the d states of Zn and Cd 1.6 to 3.2 eV too high.", "Energies are from the Fermi level, and states are counted down to −12 eV, or −17 for Zn 3d. A shell may have gaps between its marks, so its centre is a mean and needn't be a level. Weight in a distant band can pull a mark far out, and the centre too.", "Densities of states are of both spins, and are converged to about 5%, except beside narrow peaks and in dips. Those at the Fermi level are averaged over about 0.1 eV, so beside a steep edge they take in its tail.", "The empty d shell of Sr is projected on for the shares, and not for the counts.", "The d shell of Sr is wide enough to take in part of the neighbours' states, so its weight at the Fermi level can be too high."], "caution": "Some of these results are doubtful; see the notes after them.", "structure": {"cell": {"a": 5.455, "b": 9.472, "c": 15.253}, "sites": [["Sr", "8i", 0, 0, 0.3608], ["Cu", "4a", 0, 0, 0], ["Cu", "8e", 0.25, 0.25, 0], ["Cu", "8f", 0.25, 0.25, 0.25], ["Zn", "16m", 0, 0.1633, 0.1265]], "relaxed_in": "r²SCAN", "starting_structure": "a calculated one from the Alexandria database"}, "values": {"filled_shells": {"Cu 3d": {"electrons_per_atom": 9.8, "centre_eV": -3.05, "lower_mark_eV": -3.8, "upper_mark_eV": -2.4}, "Zn 3d": {"electrons_per_atom": 10.0, "centre_eV": -7.44, "lower_mark_eV": -7.6, "upper_mark_eV": -7.2}}, "states_at_the_fermi_level_per_eV_per_atom": 0.38, "mean_states_per_eV_per_atom_in_ranges_from_the_fermi_level": {"−1.5 to 0 eV": 0.38, "−0.3 to 0 eV": 0.39, "0 to 0.3 eV": 0.33, "0 to 1.5 eV": 0.38}, "shares_at_the_fermi_level_percent": {"Sr 4d": 26, "Cu 3d": 10, "Zn 3d": 1, "the rest": 64}, "states_at_the_fermi_level_per_eV_per_atom_of_its_element": {"Sr 4d": 0.54, "Cu 3d": 0.082, "Zn 3d": 0.007}}, "ground_state": {"method": "r²SCAN", "program": "our DFT code", "energy_above_hull_meV_per_atom": 43, "magnetic_order": "none"}, "notes_on_the_results": {"notes": ["Within 1.5 eV of the Fermi level the density of states, per eV and atom and averaged over about 0.1 eV, is highest (0.47) at +0.65 eV. Within 1.5 eV of the Fermi level it is lowest (0.28) at the lower end of that range.", "The rest of the states lies in shells that aren't named, such as most elements' outer s, or in no orbital, as between the atoms. At the Fermi level it is so large that the named shells are a poor description. Most metals' empty p shells aren't projected on, so their neighbours' counts and shares take in part of that weight."]}, "run_times": {"this_property": ["Our DFT code, r²SCAN single point with density of states, 2 runs (11 atoms, 8×8×8 k-mesh, 15×15×15 k-mesh for the density of states): 53 to 57 s each on 16 vCPUs (AMD EPYC).", "Of these, the runs added for the analysis of the shells (methods run: r²SCAN) used 15 vCPU-minutes.", "Of these, the runs added for the analysis of the Fermi level (methods run: r²SCAN) used 14 vCPU-minutes.", "A calculation may also rest on runs that weren't added for it."]}}